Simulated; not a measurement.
{"material": "amorphous SiO₂/largely crystalline HfO₂ with an oxide layer of 75% Nb and 25% Ta", "family": "dipole layers between amorphous silica and largely crystalline hafnia", "design": {"dopant": "Ta", "codopant": "Nb", "share": 75}, "added_cations_1e14_per_cm2": {"Nb": 5.44, "Ta": 1.81}, "method": "Learned potentials made this structure. NEP89 quenched the two films, and PET-MAD relaxed them, and then, with every mass set to 25 u, melted the middle of the stack at 5000 K, held it at 3200 K for 4.5 ps, cooled it to 1400 K in 9 ps and then to 100 K, and relaxed it. r²SCAN at 500 eV (PAW, Γ point, dipole correction) then relaxed it for up to 12 steps, towards 0.12 eV/Å. Atoms tagged 0 stayed where the potentials put them, and those tagged 2 moved as one body. The undoped stacks' and crystalline oxides' values were calculated beforehand in the DFT code, with the same PAW files. A threshold shift is the vacuum step of a blank, which is the same stack with a layer of HfO₂, less this stack's.", "check_against_measurements": "This method missed its check: for six elements, differences between mean shifts were 0.32 V off, where 0.25 was allowed and predicting no change gives 0.44. That supports a large change's direction, and not its size. The other quantities are unchecked. No measured shift was compared for Nb.", "limits": "There is no silicon channel, gate metal or fixed charge, and the layer was put at the interface by hand. The potentials have no explicit long-range electrostatics. PET-MAD's energies favour large dipoles more than r²SCAN's do, so it probably exaggerates differences between layers. The slab's free faces can set its gap. The melt's height is fixed by an assumed volume for each oxide, which the added thickness mostly repeats.", "note": "This is one small glass. Its step scatters from glass to glass by 0.6 to 1.2 V, depending on the layer, so only the mean of many is a prediction. A state's shares are as the DFT code divides it among the atoms, and another division would give other shares.", "zero_of_the_shifts": "The blank only adds HfO₂ to HfO₂, which should shift nothing, yet its vacuum step lies 0.26 ± 0.05 V from that of the stack with no layer, for an unknown cause. So the zero of these shifts is unsure by about that much, and those from the blank were mostly more negative than the measured ones.", "threshold_shift_of_all_cells_V": {"mean": -0.292, "standard_error": 0.065, "cells": 128, "mean_from_the_stack_with_no_layer": -0.027}, "r2SCAN": {"vacuum_step_hafnia_less_silica_eV": -2.893, "slab_gap_eV": 2.599, "highest_filled_state_shares": {"O": 0.95, "Si": 0.04, "Hf": 0.0, "Nb": 0.01, "Ta": 0.0}, "lowest_empty_state_shares": {"O": 0.32, "Si": 0.0, "Hf": 0.05, "Nb": 0.62, "Ta": 0.01}, "threshold_shift_V": 1.432, "largest_force_left_eV_per_angstrom": 0.672, "dopants": {"Nb": {"effective_coordination_number": 4.89, "oxygen_bond_angstrom": 1.937, "share_of_its_oxygens_on_Si": 0.27, "share_of_its_oxygens_on_Hf": 0.46}, "Ta": {"effective_coordination_number": 5.53, "oxygen_bond_angstrom": 1.954, "share_of_its_oxygens_on_Si": 0.27, "share_of_its_oxygens_on_Hf": 0.55}}, "Si_O_Si_bridges": 43, "oxygens_on_one_Si": 10, "O_O_bonds": 0}, "structure_from_the_learned_potentials": {"cell_angstrom": [10.5, 10.5, 30.0], "elements": "O Si O O O O O O O O O O O Si Si Si O O Si Si O O O O Si Si O Si Si O Si O Si O O O O Si O Si Si O O O Si O O O O O Si O O O O O O O Si O Si O Si O O Si Si Si Si O O O Hf O O Hf Hf O O O O O O O O O O O O Hf O O O Hf O Hf O O O O O O Hf O Hf O O Hf Hf Hf O O Hf O O O Hf Hf O O O O Hf O Hf Hf O Hf O Hf O Hf O O Hf Hf O O O Hf O O O Hf O O O O O O O O Nb O Nb Ta Ta O O O O Nb O Nb Nb O O O O O Nb O", "tags": "0110011100010000110011011111000110010011100000101001011000011110001100111112112222211121222111121121222111221121222211221121212211222112221112121111111111111111111111111111", "positions_angstrom": [[9.02, 7.674, 6.217], [9.126, 8.396, 12.452], [3.965, 1.248, 14.313], [6.569, 7.898, 8.827], [5.704, 0.952, 7.869], [0.328, 7.764, 17.428], [7.867, 8.142, 13.478], [2.621, 1.425, 10.192], [7.184, 9.766, 6.279], [5.627, 4.313, 5.651], [6.888, 3.154, 7.536], [0.601, 2.486, 11.391], [9.786, 10.264, 6.177], [10.114, 6.482, 6.555], [3.222, 9.884, 6.497], [6.782, 3.162, 5.907], [9.894, 9.756, 12.925], [1.233, 9.081, 14.736], [4.653, 4.762, 6.917], [9.652, 3.538, 6.192], [1.733, 9.467, 9.805], [10.128, 7.154, 12.766], [3.261, 10.345, 8.049], [4.385, 4.728, 12.638], [3.723, 7.883, 12.369], [2.167, 7.922, 9.863], [1.662, 0.331, 12.468], [1.045, 6.613, 12.185], [9.175, 4.836, 8.814], [6.327, 1.685, 5.417], [5.993, 0.391, 6.345], [6.982, 10.344, 10.071], [0.722, 10.331, 13.707], [0.166, 2.249, 6.05], [3.303, 5.57, 6.492], [0.682, 1.076, 14.739], [5.41, 5.811, 7.883], [2.508, 6.942, 6.909], [5.423, 0.534, 12.08], [5.577, 5.678, 12.113], [7.697, 8.965, 9.565], [2.224, 7.022, 8.502], [3.272, 8.268, 6.417], [9.987, 6.098, 8.147], [8.67, 9.215, 6.708], [1.891, 0.118, 5.876], [8.503, 8.422, 10.912], [4.352, 3.371, 7.753], [5.787, 2.292, 9.951], [10.084, 5.055, 5.745], [0.534, 0.724, 6.579], [9.866, 4.439, 10.188], [1.067, 7.062, 6.198], [3.036, 2.671, 12.393], [3.55, 7.901, 10.741], [8.748, 9.251, 8.329], [8.274, 3.358, 5.336], [9.363, 3.619, 7.775], [5.638, 2.512, 8.342], [6.952, 4.992, 12.653], [6.424, 1.111, 10.939], [5.141, 7.15, 12.694], [0.01, 3.964, 11.584], [4.597, 10.316, 5.777], [0.81, 0.624, 8.209], [6.348, 6.304, 9.082], [1.992, 1.724, 11.689], [4.718, 0.083, 13.5], [2.168, 0.381, 9.099], [7.698, 5.417, 9.078], [7.628, 1.908, 11.719], [1.013, 7.167, 10.677], [8.758, 3.294, 16.529], [7.144, 8.868, 20.924], [3.544, 8.915, 20.924], [1.914, 0.767, 24.232], [1.873, 10.402, 20.563], [1.917, 3.842, 19.108], [3.663, 7.165, 24.663], [3.663, 9.972, 24.604], [7.162, 9.974, 24.612], [7.165, 1.916, 24.662], [3.664, 4.723, 24.609], [5.34, 1.133, 18.948], [6.186, 6.965, 15.524], [3.648, 3.748, 21.023], [8.904, 4.77, 22.656], [8.985, 6.522, 19.01], [8.913, 7.491, 22.848], [8.913, 0.769, 24.234], [5.412, 10.018, 22.65], [3.256, 2.49, 17.268], [1.905, 9.101, 19.011], [5.375, 10.268, 20.49], [10.411, 0.969, 20.494], [1.914, 6.017, 24.236], [5.294, 3.68, 19.091], [7.169, 3.626, 20.911], [8.903, 10.018, 22.65], [2.357, 3.316, 14.927], [7.162, 4.725, 24.617], [5.413, 4.769, 22.655], [5.415, 0.768, 24.236], [5.289, 8.693, 19.109], [5.488, 5.038, 20.51], [1.837, 6.654, 19.197], [3.664, 1.913, 24.662], [0.165, 3.354, 23.136], [0.326, 2.588, 19.214], [1.99, 5.118, 20.587], [1.911, 4.765, 22.654], [8.367, 2.602, 14.755], [3.666, 8.603, 23.133], [1.915, 2.239, 22.844], [5.414, 7.49, 22.85], [1.911, 10.014, 22.649], [7.17, 7.632, 19.112], [6.949, 2.433, 19.101], [0.162, 9.973, 24.602], [0.165, 7.165, 24.662], [9.006, 9.047, 19.046], [3.23, 7.93, 17.242], [0.164, 8.602, 23.132], [2.585, 0.112, 16.522], [7.164, 3.359, 23.139], [8.84, 10.264, 20.656], [7.165, 7.167, 24.664], [3.665, 3.354, 23.136], [0.159, 3.666, 20.992], [6.214, 5.167, 16.549], [0.166, 1.914, 24.661], [8.912, 6.02, 24.239], [5.416, 2.241, 22.85], [8.477, 9.925, 15.405], [8.889, 4.997, 20.514], [5.415, 6.018, 24.24], [8.914, 2.242, 22.848], [0.163, 4.724, 24.607], [8.34, 1.155, 17.949], [3.649, 2.396, 19.226], [3.669, 0.922, 20.802], [1.914, 7.488, 22.846], [1.882, 1.29, 19.106], [7.163, 8.608, 23.136], [2.378, 7.147, 12.944], [5.78, 9.845, 14.557], [3.789, 9.321, 13.083], [1.116, 5.008, 12.131], [0.18, 10.26, 17.176], [5.665, 5.91, 10.501], [8.19, 5.091, 16.15], [6.017, 6.118, 18.384], [1.887, 1.996, 16.079], [9.369, 3.921, 12.689], [3.474, 7.865, 19.129], [7.657, 3.219, 13.104], [0.103, 7.584, 19.311], [0.284, 2.712, 17.073], [3.891, 6.284, 20.303], [7.441, 8.547, 17.181], [5.898, 2.74, 13.645], [8.865, 10.02, 17.186], [7.232, 0.912, 20.561], [4.111, 3.313, 13.907], [6.995, 8.551, 15.087], [0.122, 6.153, 20.768], [7.162, 6.191, 20.704], [4.818, 4.377, 15.423], [8.944, 3.569, 18.962], [6.884, 3.206, 17.208], [1.691, 9.033, 16.574], [0.176, 8.855, 20.952]]}, "structure_after_r2SCAN": {"cell_angstrom": [10.5, 10.5, 30.0], "elements": "O Si O O O O O O O O O O O Si Si Si O O Si Si O O O O Si Si O Si Si O Si O Si O O O O Si O Si Si O O O Si O O O O O Si O O O O O O O Si O Si O Si O O Si Si Si Si O O O Hf O O Hf Hf O O O O O O O O O O O O Hf O O O Hf O Hf O O O O O O Hf O Hf O O Hf Hf Hf O O Hf O O O Hf Hf O O O O Hf O Hf Hf O Hf O Hf O Hf O O Hf Hf O O O Hf O O O Hf O O O O O O O O Nb O Nb Ta Ta O O O O Nb O Nb Nb O O O O O Nb O", "tags": "0110011100010000110011011111000110010011100000101001011000011110001100111112112222211121222111121121222111221121222211221121212211222112221112121111111111111111111111111111", "positions_angstrom": [[9.02, 7.674, 6.217], [8.975, 8.384, 12.4], [3.817, 1.344, 14.134], [6.569, 7.898, 8.827], [5.704, 0.952, 7.869], [-0.373, 8.276, 17.185], [7.747, 8.122, 13.468], [2.562, 1.477, 10.153], [7.184, 9.766, 6.279], [5.627, 4.313, 5.651], [6.888, 3.154, 7.536], [0.455, 2.518, 11.359], [9.786, 10.264, 6.177], [10.114, 6.482, 6.555], [3.222, 9.884, 6.497], [6.782, 3.162, 5.907], [9.646, 9.837, 12.724], [0.886, 9.239, 14.572], [4.653, 4.762, 6.917], [9.652, 3.538, 6.192], [1.735, 9.476, 9.818], [10.041, 7.215, 12.766], [3.261, 10.345, 8.049], [4.259, 4.797, 12.522], [3.616, 7.91, 12.353], [2.118, 7.917, 9.849], [1.514, 0.384, 12.369], [0.95, 6.656, 12.177], [9.175, 4.836, 8.814], [6.327, 1.685, 5.417], [5.993, 0.391, 6.345], [6.984, 10.349, 10.068], [0.434, 10.46, 13.506], [0.166, 2.249, 6.05], [3.303, 5.57, 6.492], [0.272, 1.243, 14.476], [5.41, 5.811, 7.883], [2.508, 6.942, 6.909], [5.274, 0.575, 11.947], [5.477, 5.745, 12.069], [7.666, 8.96, 9.53], [2.224, 7.022, 8.502], [3.272, 8.268, 6.417], [9.987, 6.098, 8.147], [8.67, 9.215, 6.708], [1.891, 0.118, 5.876], [8.387, 8.331, 10.876], [4.352, 3.371, 7.753], [5.787, 2.321, 9.944], [10.084, 5.055, 5.745], [0.534, 0.724, 6.579], [9.816, 4.494, 10.215], [1.067, 7.062, 6.198], [2.887, 2.771, 12.246], [3.485, 7.858, 10.736], [8.748, 9.251, 8.329], [8.274, 3.358, 5.336], [9.363, 3.619, 7.775], [5.638, 2.512, 8.342], [6.844, 5.078, 12.646], [6.388, 1.114, 10.9], [5.052, 7.209, 12.682], [-0.09, 4.004, 11.609], [4.597, 10.316, 5.777], [0.81, 0.624, 8.209], [6.348, 6.304, 9.082], [1.856, 1.774, 11.594], [4.554, 0.16, 13.35], [2.168, 0.381, 9.099], [7.698, 5.417, 9.078], [7.54, 1.897, 11.765], [0.938, 7.193, 10.665], [8.376, 3.784, 16.391], [6.594, 9.216, 20.635], [3.021, 9.203, 20.647], [1.371, 1.103, 23.929], [1.344, 10.686, 20.271], [1.386, 4.115, 18.841], [3.12, 7.502, 24.361], [3.12, 10.308, 24.302], [6.619, 10.31, 24.309], [6.622, 2.252, 24.36], [3.121, 5.059, 24.307], [4.835, 1.397, 18.662], [5.629, 7.184, 15.421], [3.137, 4.068, 20.719], [8.36, 5.106, 22.353], [8.474, 6.762, 18.741], [8.369, 7.827, 22.546], [8.37, 1.105, 23.932], [4.869, 10.354, 22.348], [2.78, 2.74, 17.01], [1.464, 9.391, 18.7], [4.825, 10.57, 20.215], [9.933, 1.255, 20.3], [1.371, 6.353, 23.934], [4.794, 3.951, 18.753], [6.642, 3.948, 20.596], [8.359, 10.354, 22.347], [1.968, 3.391, 14.634], [6.618, 5.061, 24.315], [4.869, 5.105, 22.352], [4.872, 1.104, 23.933], [4.767, 8.977, 18.827], [4.968, 5.331, 20.176], [1.267, 6.938, 18.878], [3.12, 2.25, 24.359], [-0.379, 3.69, 22.834], [-0.188, 2.843, 18.958], [1.452, 5.415, 20.283], [1.368, 5.101, 22.351], [8.134, 2.772, 14.758], [3.122, 8.939, 22.83], [1.371, 2.575, 22.542], [4.871, 7.826, 22.548], [1.368, 10.35, 22.346], [6.649, 7.912, 18.897], [6.437, 2.663, 18.853], [-0.382, 10.309, 24.299], [-0.379, 7.502, 24.359], [8.486, 9.251, 18.938], [2.756, 8.139, 16.996], [-0.379, 8.938, 22.829], [2.233, 0.361, 16.218], [6.62, 3.695, 22.836], [8.228, 10.705, 20.318], [6.622, 7.503, 24.362], [3.121, 3.69, 22.833], [-0.379, 3.973, 20.702], [5.681, 5.388, 16.392], [-0.378, 2.25, 24.358], [8.369, 6.356, 23.937], [4.873, 2.577, 22.547], [8.163, 10.115, 15.298], [8.368, 5.289, 20.228], [4.872, 6.354, 23.937], [8.371, 2.578, 22.545], [-0.381, 5.06, 24.304], [7.946, 1.116, 18.213], [3.136, 2.681, 18.935], [3.135, 1.22, 20.52], [1.37, 7.824, 22.544], [1.367, 1.568, 18.82], [6.62, 8.944, 22.833], [2.278, 7.185, 12.952], [5.642, 9.975, 14.397], [3.63, 9.379, 12.999], [1.004, 5.049, 12.168], [-0.138, 10.727, 16.979], [5.626, 5.952, 10.478], [7.659, 5.483, 15.922], [5.434, 6.386, 18.226], [1.388, 2.223, 15.84], [9.259, 3.945, 12.705], [2.986, 8.123, 18.87], [7.505, 3.295, 13.054], [-0.443, 7.872, 19.1], [-0.169, 3.051, 16.841], [3.322, 6.567, 20.046], [7.106, 8.665, 16.981], [5.726, 2.872, 13.584], [8.61, 10.146, 17.033], [6.573, 1.281, 20.498], [3.907, 3.368, 13.756], [6.72, 8.599, 14.963], [-0.412, 6.462, 20.536], [6.646, 6.5, 20.47], [4.356, 4.528, 15.295], [8.464, 3.866, 18.666], [6.519, 3.397, 16.968], [1.287, 9.342, 16.4], [-0.268, 9.139, 20.66]]}, "run_times": ["melt and quench of 2 cells with the learned potential PET-MAD, 64 runs (172 atoms): 2,526 to 6,703 s each on 4 vCPUs (AMD EPYC, Intel Xeon).", "r²SCAN relaxation, 128 runs (172 atoms): 105 to 1,336 s each on 16 vCPUs (AMD EPYC, Intel Xeon).", "HSE06 single point, 4 runs (172 atoms): 536 to 884 s each on 16 vCPUs (AMD EPYC)."]}